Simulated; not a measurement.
{"material": "amorphous ZrO₂ on InGaAs₂", "family": "amorphous insulators on silicon, germanium and other cubic channels", "design": {"channel": "InGaAs2", "host": "Zr", "guest": null, "share": 0.4, "nitrogen": 0}, "what": "one periodic stack of amorphous ZrO₂ and InGaAs₂(001), with two interfaces", "formula": "Ga24In24Zr46As40O104", "method": "A stack is periodic, with two abrupt interfaces on InGaAs₂(001), and has no native oxide, interlayer, hydrogen or fixed charge. Both of the channel's faces end in Ga and In. The insulator has just enough extra anions to take the electrons of the faces' cut bonds. The channel is an unstrained, ordered cell of eight atoms, and not a random alloy. The insulator was melted and quenched between the faces by the learned potential PET-MAD, with every mass set to 25 u, under restraints that keep the channel whole, its back bonds free of anions, the anions apart and the film unpolarised. Then r²SCAN relaxed it for up to about eight steps at one k-point, with the channel's inner planes held, and lined up the two sides by the potentials at their atoms. The insulator's edges are medians over 6 cells of the glass alone, which PET-MAD quenched and r²SCAN relaxed. They are from PBE0 with 1/ε∞ of exact exchange, in one snapshot of PET-MAD's zero-point and 300 K vibrations. The channel's edges are HSE06's at r²SCAN's lattice, with the valence edge raised as spin–orbit coupling raises r²SCAN's. The code is our DFT code, but for the channel's lattice and spin–orbit shift and the glass's ε∞, which are VASP's.", "check_against_measurements": {"summary": "This method failed its check, against internal photoemission from one group on 12 channels and photoemission from seven groups on silicon. Between channels, a change in the insulator's conduction edge over the channel's valence edge was 0.68 eV off (root mean square), where 0.5 was allowed and predicting no change gives 0.70. A change of insulator was 0.69 eV off for electrons, against 0.64, and 0.87 for holes, against 0.92. Without silica, both were about twice as far off as predicting no change. Against internal photoemission, the conduction edges of insulators other than silica lay 0.5 eV too low on silicon, on average, and 0.5 eV too high on germanium. Barriers for holes were 0.7 eV too high on average, and Al₂O₃'s and HfO₂'s on silicon 0.9 to 2.3 eV too high. Nine of the alloy channels weren't compared, SiGe among them. The channel's gap, which the barrier for electrons subtracts, is unchecked, as are the density, the permittivity and the bonds.", "properties": {}}, "caveats": ["The potential feels no long-range field, and it sets where the ions near the interface end up, and so the interface's dipole. Melting eight pairs again in r²SCAN moved their mean barriers by up to 0.7 eV, and the standard errors leave that out.", "A stack has a gap if r²SCAN gives it over 0.3 eV at its one k-point. The others are averaged in, and the mean is unsound if they are the majority.", "By our own rule, a cell is partly crystallised if its cations' strongest Bragg peak is over half a perfect crystal's. Glassy ones have 0.15 to 0.4 of it, and some lie between.", "The hybrid's gaps of these glasses can miss those of real films by about 2 eV either way. Silica's is 9.9 eV against a measured 8.9 (Afanas'ev and Stesmans, 2000)."], "this_stack": {"electron_barrier_ev": 2.288, "hole_barrier_ev": 2.639, "r2scan_gap_at_one_k_point_ev": 1.211}, "mean_of_all_stacks": {"electron_barrier_ev": 2.335, "hole_barrier_ev": 2.592, "percent_with_a_gap": 100.0}, "partly_crystallised": false, "strongest_bragg_peak_of_the_cations": 0.294, "mean_atom_of_the_channel_faces": {"bonds_to_insulator_anions": 2.25, "bonds_to_insulator_cations": 0.062, "bonds_along_the_face": 0.0, "share_with_under_four_bonds": 0.125}, "largest_force_left_ev_angstrom": 0.115, "quench_ps": 14.1, "structure_from_learned_potential": {"lattice_angstrom": [[11.782, 0.0, 0.0], [0.0, 11.782, 0.0], [0.0, 0.0, 30.688]], "sites_fractional": [["Ga", 0.0167, 0.0305, 0.4807], ["In", 0.2651, 0.2262, 0.4848], ["Ga", 0.0146, 0.4892, 0.4863], ["In", 0.2072, 0.726, 0.4735], ["Ga", 0.5543, 0.9844, 0.4889], ["In", 0.7704, 0.2878, 0.4796], ["Ga", 0.5304, 0.5479, 0.4694], ["In", 0.7673, 0.7135, 0.4907], ["As", 0.1252, 0.3623, 0.4357], ["As", 0.4098, 0.116, 0.4371], ["As", 0.1126, 0.8896, 0.4314], ["As", 0.3782, 0.6375, 0.4306], ["As", 0.6131, 0.3841, 0.4331], ["As", 0.886, 0.139, 0.4335], ["As", 0.6441, 0.862, 0.4346], ["As", 0.8993, 0.6185, 0.4337], ["Ga", 0.0048, 0.2571, 0.3842], ["In", 0.2621, 0.0091, 0.3856], ["Ga", 0.998, 0.7531, 0.3845], ["In", 0.2454, 0.4932, 0.3849], ["Ga", 0.4967, 0.2487, 0.3848], ["In", 0.7545, 0.004, 0.3852], ["Ga", 0.5084, 0.7632, 0.3844], ["In", 0.7568, 0.5071, 0.384], ["As", 0.1151, 0.125, 0.3359], ["As", 0.385, 0.375, 0.3359], ["As", 0.1151, 0.625, 0.3359], ["As", 0.385, 0.875, 0.3359], ["As", 0.6151, 0.125, 0.3359], ["As", 0.885, 0.375, 0.3359], ["As", 0.6151, 0.625, 0.3359], ["As", 0.885, 0.875, 0.3359], ["Ga", 0.0, 0.0, 0.2879], ["In", 0.25, 0.25, 0.2879], ["Ga", 0.0, 0.5, 0.2879], ["In", 0.25, 0.75, 0.2879], ["Ga", 0.5, 0.0, 0.2879], ["In", 0.75, 0.25, 0.2879], ["Ga", 0.5, 0.5, 0.2879], ["In", 0.75, 0.75, 0.2879], ["As", 0.1151, 0.375, 0.2399], ["As", 0.385, 0.125, 0.2399], ["As", 0.1151, 0.875, 0.2399], ["As", 0.385, 0.625, 0.2399], ["As", 0.6151, 0.375, 0.2399], ["As", 0.885, 0.125, 0.2399], ["As", 0.6151, 0.875, 0.2399], ["As", 0.885, 0.625, 0.2399], ["Ga", 0.0, 0.25, 0.192], ["In", 0.25, 0.0, 0.192], ["Ga", 0.0, 0.75, 0.192], ["In", 0.25, 0.5, 0.192], ["Ga", 0.5, 0.25, 0.192], ["In", 0.75, 0.0, 0.192], ["Ga", 0.5, 0.75, 0.192], ["In", 0.75, 0.5, 0.192], ["As", 0.1151, 0.125, 0.144], ["As", 0.385, 0.375, 0.144], ["As", 0.1151, 0.625, 0.144], ["As", 0.385, 0.875, 0.144], ["As", 0.6151, 0.125, 0.144], ["As", 0.885, 0.375, 0.144], ["As", 0.6151, 0.625, 0.144], ["As", 0.885, 0.875, 0.144], ["Ga", 0.003, 0.9994, 0.0949], ["In", 0.2537, 0.245, 0.0968], ["Ga", 0.0013, 0.5022, 0.0926], ["In", 0.2482, 0.7466, 0.093], ["Ga", 0.5013, 0.0002, 0.0995], ["In", 0.7435, 0.2629, 0.0928], ["Ga", 0.5038, 0.5013, 0.0964], ["In", 0.7596, 0.743, 0.0941], ["As", 0.1263, 0.3709, 0.0474], ["As", 0.3995, 0.1278, 0.0486], ["As", 0.1135, 0.8773, 0.042], ["As", 0.3915, 0.6193, 0.0459], ["As", 0.6144, 0.3953, 0.0436], ["As", 0.8869, 0.1288, 0.0476], ["As", 0.6176, 0.88, 0.0554], ["As", 0.8954, 0.6327, 0.0378], ["Ga", 0.007, 0.2465, 0.0009], ["In", 0.2888, 0.9765, 0.0047], ["Ga", 0.9779, 0.7906, 0.9846], ["In", 0.3028, 0.4482, 0.0005], ["Ga", 0.514, 0.2409, 0.9939], ["In", 0.7439, 0.0065, 0.0039], ["Ga", 0.5093, 0.7609, 0.0041], ["In", 0.7221, 0.5575, 0.9902], ["Zr", 0.7091, 0.1551, 0.5907], ["Zr", 0.9706, 0.4845, 0.6821], ["Zr", 0.0328, 0.6463, 0.575], ["Zr", 0.7369, 0.467, 0.7602], ["O", 0.7922, 0.4801, 0.6059], ["Zr", 0.0309, 0.2161, 0.6482], ["O", 0.3669, 0.3583, 0.6878], ["O", 0.1496, 0.2438, 0.5965], ["Zr", 0.1859, 0.4067, 0.5783], ["Zr", 0.5535, 0.7619, 0.5595], ["Zr", 0.1275, 0.9725, 0.8004], ["O", 0.635, 0.2679, 0.8808], ["O", 0.345, 0.4287, 0.6082], ["O", 0.4053, 0.8802, 0.7993], ["O", 0.2614, 0.9752, 0.9344], ["O", 0.487, 0.6105, 0.6665], ["O", 0.7178, 0.143, 0.6617], ["O", 0.3769, 0.4648, 0.7581], ["Zr", 0.2235, 0.2758, 0.8288], ["O", 0.1767, 0.2255, 0.6924], ["O", 0.1466, 0.6171, 0.7887], ["O", 0.5851, 0.3937, 0.6272], ["O", 0.5038, 0.2127, 0.6935], ["O", 0.2283, 0.6538, 0.8725], ["O", 0.0073, 0.1007, 0.7868], ["O", 0.7118, 0.8323, 0.5393], ["Zr", 0.6698, 0.5274, 0.6488], ["Zr", 0.2971, 0.5161, 0.9001], ["O", 0.1864, 0.5793, 0.5967], ["Zr", 0.8215, 0.5634, 0.8816], ["Zr", 0.0364, 0.505, 0.8153], ["Zr", 0.6151, 0.0921, 0.7135], ["Zr", 0.4011, 0.0852, 0.7999], ["Zr", 0.4495, 0.2996, 0.6327], ["Zr", 0.4868, 0.9689, 0.9187], ["O", 0.7888, 0.0102, 0.5986], ["O", 0.5261, 0.8806, 0.6109], ["Zr", 0.4836, 0.33, 0.7459], ["O", 0.965, 0.8864, 0.8083], ["O", 0.7445, 0.2942, 0.7521], ["O", 0.9789, 0.3182, 0.7064], ["Zr", 0.4497, 0.2514, 0.8955], ["O", 0.098, 0.1903, 0.9542], ["O", 0.0743, 0.7887, 0.9341], ["Zr", 0.9041, 0.2075, 0.748], ["Zr", 0.5938, 0.7898, 0.6632], ["O", 0.3992, 0.8316, 0.884], ["O", 0.6483, 0.6628, 0.8683], ["O", 0.9838, 0.6334, 0.7228], ["O", 0.1314, 0.1078, 0.5103], ["O", 0.4698, 0.133, 0.9452], ["O", 0.5854, 0.4576, 0.7157], ["O", 0.0669, 0.8121, 0.6847], ["Zr", 0.884, 0.3763, 0.5737], ["O", 0.911, 0.4709, 0.7761], ["O", 0.3243, 0.6888, 0.7466], ["O", 0.8735, 0.8528, 0.6354], ["Zr", 0.7594, 0.2891, 0.9328], ["O", 0.5622, 0.161, 0.778], ["O", 0.6331, 0.6776, 0.6099], ["O", 0.9293, 0.338, 0.96], ["O", 0.8004, 0.4876, 0.6959], ["O", 0.86, 0.8807, 0.7218], ["O", 0.949, 0.1071, 0.6918], ["Zr", 0.867, 0.8702, 0.5675], ["Zr", 0.2679, 0.7849, 0.9191], ["O", 0.846, 0.88, 0.8822], ["O", 0.0934, 0.0406, 0.6252], ["O", 0.2829, 0.9464, 0.589], ["O", 0.6101, 0.6003, 0.7772], ["O", 0.4984, 0.7838, 0.7175], ["O", 0.6075, 0.8855, 0.8814], ["O", 0.8884, 0.7016, 0.5457], ["Zr", 0.2702, 0.7245, 0.8131], ["O", 0.4359, 0.6514, 0.8258], ["O", 0.8529, 0.1692, 0.9071], ["O", 0.7644, 0.0636, 0.8269], ["O", 0.4074, 0.8565, 0.9728], ["O", 0.4665, 0.8965, 0.5271], ["O", 0.8642, 0.2516, 0.8166], ["Zr", 0.8261, 0.002, 0.6686], ["O", 0.8405, 0.6807, 0.928], ["O", 0.9614, 0.6214, 0.6372], ["O", 0.1531, 0.5108, 0.6982], ["O", 0.1014, 0.6251, 0.5074], ["O", 0.3252, 0.6385, 0.9449], ["O", 0.0698, 0.2287, 0.8662], ["Zr", 0.1664, 0.88, 0.6354], ["O", 0.0302, 0.4651, 0.5511], ["O", 0.0484, 0.0065, 0.8751], ["O", 0.6044, 0.6369, 0.5081], ["O", 0.1716, 0.8457, 0.8479], ["Zr", 0.3183, 0.1219, 0.696], ["O", 0.2724, 0.2464, 0.8982], ["O", 0.7479, 0.2762, 0.5467], ["O", 0.1885, 0.4456, 0.9448], ["O", 0.7759, 0.0746, 0.7424], ["Zr", 0.1978, 0.0913, 0.5724], ["O", 0.4223, 0.3469, 0.9629], ["O", 0.5848, 0.3792, 0.7984], ["O", 0.6017, 0.0696, 0.5364], ["O", 0.068, 0.809, 0.5864], ["O", 0.261, 0.026, 0.7603], ["Zr", 0.5464, 0.7948, 0.8326], ["O", 0.4466, 0.4452, 0.8798], ["O", 0.8776, 0.4131, 0.5034], ["Zr", 0.6914, 0.2318, 0.8172], ["Zr", 0.4773, 0.6022, 0.7339], ["Zr", 0.5651, 0.5268, 0.8385], ["Zr", 0.7298, 0.8169, 0.925], ["O", 0.9398, 0.9608, 0.5236], ["Zr", 0.9189, 0.1122, 0.8529], ["Zr", 0.8934, 0.7413, 0.6845], ["O", 0.4616, 0.0746, 0.8646], ["O", 0.3438, 0.1425, 0.632], ["Zr", 0.8083, 0.9309, 0.7828], ["O", 0.9557, 0.4473, 0.8783], ["O", 0.7236, 0.6923, 0.6858], ["Zr", 0.9931, 0.8096, 0.8712], ["O", 0.0233, 0.3929, 0.6289], ["O", 0.4083, 0.6752, 0.5729], ["O", 0.4552, 0.0209, 0.7303], ["O", 0.3313, 0.2284, 0.757], ["O", 0.6684, 0.8473, 0.7924], ["O", 0.8455, 0.8732, 0.9752], ["Zr", 0.3518, 0.8721, 0.7328], ["O", 0.1851, 0.8297, 0.7627], ["O", 0.2611, 0.7269, 0.6624], ["Zr", 0.4527, 0.0274, 0.5775], ["O", 0.6699, 0.2149, 0.9779], ["O", 0.6358, 0.9544, 0.9543], ["O", 0.8886, 0.2241, 0.6081], ["O", 0.2335, 0.094, 0.8356], ["O", 0.7382, 0.4816, 0.8324], ["O", 0.2539, 0.3667, 0.5241], ["O", 0.5427, 0.1626, 0.6057], ["O", 0.6601, 0.9403, 0.6847], ["O", 0.1345, 0.3624, 0.7822], ["Zr", 0.1501, 0.6873, 0.7185], ["Zr", 0.3434, 0.6054, 0.6229], ["Zr", 0.1729, 0.1001, 0.9048], ["O", 0.2786, 0.956, 0.6813], ["Zr", 0.065, 0.3513, 0.9142], ["O", 0.1765, 0.43, 0.8598], ["O", 0.7401, 0.4643, 0.9302], ["O", 0.6272, 0.7037, 0.9698], ["Zr", 0.225, 0.3727, 0.7241], ["O", 0.3479, 0.133, 0.5435], ["O", 0.954, 0.651, 0.847], ["O", 0.3968, 0.2582, 0.8304]]}, "structure_after_r2scan": {"lattice_angstrom": [[11.782, 0.0, 0.0], [0.0, 11.782, 0.0], [0.0, 0.0, 30.688]], "sites_fractional": [["Ga", 0.0088, 0.0125, 0.4806], ["In", 0.2555, 0.2033, 0.4844], ["Ga", 0.0027, 0.4731, 0.4865], ["In", 0.1966, 0.7127, 0.4772], ["Ga", 0.6034, 0.9254, 0.5023], ["In", 0.7587, 0.2723, 0.4786], ["Ga", 0.5222, 0.533, 0.4669], ["In", 0.7621, 0.6923, 0.4897], ["As", 0.1204, 0.3524, 0.4368], ["As", 0.4072, 0.1078, 0.4358], ["As", 0.1106, 0.8774, 0.4316], ["As", 0.3703, 0.6325, 0.4316], ["As", 0.6062, 0.3719, 0.4309], ["As", 0.8842, 0.1305, 0.4335], ["As", 0.6479, 0.8461, 0.4324], ["As", 0.8984, 0.6067, 0.4325], ["Ga", 0.0011, 0.2525, 0.3843], ["In", 0.2584, 0.0059, 0.3862], ["Ga", 0.9947, 0.7478, 0.3844], ["In", 0.24, 0.4869, 0.3856], ["Ga", 0.4854, 0.2406, 0.3837], ["In", 0.7509, 0.0001, 0.3855], ["Ga", 0.502, 0.7576, 0.3849], ["In", 0.7509, 0.5, 0.384], ["As", 0.1151, 0.125, 0.3359], ["As", 0.385, 0.375, 0.3359], ["As", 0.1151, 0.625, 0.3359], ["As", 0.385, 0.875, 0.3359], ["As", 0.6151, 0.125, 0.3359], ["As", 0.885, 0.375, 0.3359], ["As", 0.6151, 0.625, 0.3359], ["As", 0.885, 0.875, 0.3359], ["Ga", 0.0, 0.0, 0.2879], ["In", 0.25, 0.25, 0.2879], ["Ga", 0.0, 0.5, 0.2879], ["In", 0.25, 0.75, 0.2879], ["Ga", 0.5, 0.0, 0.2879], ["In", 0.75, 0.25, 0.2879], ["Ga", 0.5, 0.5, 0.2879], ["In", 0.75, 0.75, 0.2879], ["As", 0.1151, 0.375, 0.2399], ["As", 0.385, 0.125, 0.2399], ["As", 0.1151, 0.875, 0.2399], ["As", 0.385, 0.625, 0.2399], ["As", 0.6151, 0.375, 0.2399], ["As", 0.885, 0.125, 0.2399], ["As", 0.6151, 0.875, 0.2399], ["As", 0.885, 0.625, 0.2399], ["Ga", 0.0, 0.25, 0.192], ["In", 0.25, 0.0, 0.192], ["Ga", 0.0, 0.75, 0.192], ["In", 0.25, 0.5, 0.192], ["Ga", 0.5, 0.25, 0.192], ["In", 0.75, 0.0, 0.192], ["Ga", 0.5, 0.75, 0.192], ["In", 0.75, 0.5, 0.192], ["As", 0.1151, 0.125, 0.144], ["As", 0.385, 0.375, 0.144], ["As", 0.1151, 0.625, 0.144], ["As", 0.385, 0.875, 0.144], ["As", 0.6151, 0.125, 0.144], ["As", 0.885, 0.375, 0.144], ["As", 0.6151, 0.625, 0.144], ["As", 0.885, 0.875, 0.144], ["Ga", 0.0028, 0.9982, 0.0956], ["In", 0.2515, 0.247, 0.0958], ["Ga", 0.0017, 0.5, 0.0923], ["In", 0.2498, 0.7448, 0.0936], ["Ga", 0.5004, 0.0002, 0.099], ["In", 0.7432, 0.2619, 0.0934], ["Ga", 0.503, 0.5005, 0.0968], ["In", 0.7609, 0.7412, 0.0944], ["As", 0.1224, 0.3708, 0.0452], ["As", 0.393, 0.1214, 0.0477], ["As", 0.1127, 0.8741, 0.0431], ["As", 0.3915, 0.6174, 0.0463], ["As", 0.6058, 0.3855, 0.0438], ["As", 0.8844, 0.1252, 0.0488], ["As", 0.6185, 0.8784, 0.0559], ["As", 0.8911, 0.626, 0.0373], ["Ga", 0.0033, 0.2373, 0.0009], ["In", 0.2884, 0.964, 0.0034], ["Ga", 0.9782, 0.7857, 0.9883], ["In", 0.2959, 0.4535, 0.998], ["Ga", 0.5001, 0.2309, 0.9916], ["In", 0.7391, 0.0083, 0.0045], ["Ga", 0.5148, 0.755, 0.0055], ["In", 0.7127, 0.5412, 0.9932], ["Zr", 0.6926, 0.1326, 0.592], ["Zr", 0.9523, 0.4537, 0.6848], ["Zr", 0.0127, 0.6211, 0.5766], ["Zr", 0.7187, 0.4337, 0.759], ["O", 0.7712, 0.4565, 0.6033], ["Zr", 0.0095, 0.188, 0.6482], ["O", 0.3501, 0.3357, 0.6896], ["O", 0.1224, 0.2174, 0.5958], ["Zr", 0.1653, 0.3808, 0.5801], ["Zr", 0.537, 0.7244, 0.5602], ["Zr", 0.1103, 0.9419, 0.8026], ["O", 0.6239, 0.2488, 0.8804], ["O", 0.3236, 0.4013, 0.6107], ["O", 0.3877, 0.8522, 0.8], ["O", 0.2534, 0.9527, 0.9339], ["O", 0.4707, 0.5795, 0.6656], ["O", 0.6955, 0.1125, 0.6627], ["O", 0.3627, 0.4358, 0.7616], ["Zr", 0.2075, 0.2462, 0.8278], ["O", 0.1579, 0.1968, 0.6917], ["O", 0.1303, 0.5829, 0.7879], ["O", 0.5684, 0.3593, 0.6257], ["O", 0.4782, 0.1806, 0.6938], ["O", 0.2176, 0.6235, 0.8727], ["O", 0.9884, 0.0647, 0.7877], ["O", 0.6982, 0.8188, 0.5363], ["Zr", 0.6513, 0.4943, 0.648], ["Zr", 0.2798, 0.4826, 0.8997], ["O", 0.1692, 0.5565, 0.5964], ["Zr", 0.8017, 0.5463, 0.8783], ["Zr", 0.0147, 0.4756, 0.814], ["Zr", 0.5946, 0.0622, 0.7141], ["Zr", 0.3842, 0.0536, 0.8], ["Zr", 0.4302, 0.2693, 0.6342], ["Zr", 0.4782, 0.951, 0.9201], ["O", 0.7833, 0.9911, 0.5994], ["O", 0.5095, 0.8463, 0.6112], ["Zr", 0.4631, 0.2992, 0.7481], ["O", 0.9428, 0.8563, 0.8114], ["O", 0.7312, 0.2606, 0.7528], ["O", 0.9608, 0.2858, 0.7066], ["Zr", 0.4377, 0.2302, 0.893], ["O", 0.0862, 0.1703, 0.954], ["O", 0.0657, 0.7714, 0.9355], ["Zr", 0.8882, 0.1738, 0.749], ["Zr", 0.5764, 0.7584, 0.6638], ["O", 0.3876, 0.8056, 0.8858], ["O", 0.626, 0.6292, 0.866], ["O", 0.9653, 0.6059, 0.7231], ["O", 0.1228, 0.0867, 0.5114], ["O", 0.4582, 0.1188, 0.9443], ["O", 0.5652, 0.4212, 0.7152], ["O", 0.0488, 0.7828, 0.6834], ["Zr", 0.8671, 0.3529, 0.5734], ["O", 0.8964, 0.4376, 0.7715], ["O", 0.3053, 0.6582, 0.7459], ["O", 0.8469, 0.8223, 0.6357], ["Zr", 0.7495, 0.2758, 0.9316], ["O", 0.5443, 0.1317, 0.7774], ["O", 0.6181, 0.6462, 0.6095], ["O", 0.9173, 0.3205, 0.9597], ["O", 0.7803, 0.4544, 0.6943], ["O", 0.841, 0.8483, 0.7226], ["O", 0.9291, 0.0761, 0.6916], ["Zr", 0.8609, 0.852, 0.5682], ["Zr", 0.2503, 0.7572, 0.9173], ["O", 0.8422, 0.8953, 0.8861], ["O", 0.0776, 0.0124, 0.6248], ["O", 0.2691, 0.918, 0.5891], ["O", 0.5926, 0.5678, 0.7744], ["O", 0.4793, 0.7519, 0.7175], ["O", 0.5967, 0.8549, 0.8861], ["O", 0.8694, 0.682, 0.5468], ["Zr", 0.2502, 0.6901, 0.812], ["O", 0.4195, 0.6244, 0.8243], ["O", 0.8405, 0.1498, 0.9078], ["O", 0.7429, 0.0315, 0.827], ["O", 0.4111, 0.8469, 0.9741], ["O", 0.4686, 0.8666, 0.5271], ["O", 0.8474, 0.2145, 0.8181], ["Zr", 0.8046, 0.972, 0.6696], ["O", 0.8419, 0.689, 0.9142], ["O", 0.9441, 0.5909, 0.6381], ["O", 0.1352, 0.4813, 0.6985], ["O", 0.0866, 0.6093, 0.5086], ["O", 0.3029, 0.6085, 0.9463], ["O", 0.0568, 0.1998, 0.8661], ["Zr", 0.1499, 0.8543, 0.6352], ["O", 0.0139, 0.445, 0.552], ["O", 0.0425, 0.9782, 0.8746], ["O", 0.5979, 0.6176, 0.5067], ["O", 0.1536, 0.8097, 0.8491], ["Zr", 0.2983, 0.091, 0.6966], ["O", 0.2621, 0.2219, 0.8965], ["O", 0.7367, 0.25, 0.5455], ["O", 0.1697, 0.4177, 0.9436], ["O", 0.757, 0.042, 0.7424], ["Zr", 0.1894, 0.0699, 0.5742], ["O", 0.4095, 0.3385, 0.9611], ["O", 0.5735, 0.3486, 0.798], ["O", 0.602, 0.0422, 0.5413], ["O", 0.0432, 0.7877, 0.5867], ["O", 0.2413, 0.9949, 0.7608], ["Zr", 0.5257, 0.7672, 0.837], ["O", 0.4294, 0.4158, 0.8769], ["O", 0.8653, 0.3964, 0.5031], ["Zr", 0.6772, 0.1987, 0.8176], ["Zr", 0.4587, 0.57, 0.7333], ["Zr", 0.5465, 0.4978, 0.8355], ["Zr", 0.7296, 0.8192, 0.9284], ["O", 0.9242, 0.9387, 0.5207], ["Zr", 0.8983, 0.0708, 0.8564], ["Zr", 0.8739, 0.7114, 0.6844], ["O", 0.4516, 0.0479, 0.864], ["O", 0.3158, 0.1213, 0.6323], ["Zr", 0.7889, 0.8989, 0.7832], ["O", 0.9345, 0.422, 0.8761], ["O", 0.7052, 0.6592, 0.6858], ["Zr", 0.9697, 0.7834, 0.8746], ["O", 0.0046, 0.3673, 0.63], ["O", 0.3921, 0.6421, 0.5711], ["O", 0.4358, 0.9903, 0.7309], ["O", 0.3085, 0.1981, 0.7567], ["O", 0.6499, 0.8167, 0.7963], ["O", 0.8448, 0.8675, 0.978], ["Zr", 0.3338, 0.8414, 0.7338], ["O", 0.1653, 0.7987, 0.7633], ["O", 0.2438, 0.6977, 0.6622], ["Zr", 0.4421, 0.9943, 0.5753], ["O", 0.6587, 0.2065, 0.9771], ["O", 0.6333, 0.9553, 0.9539], ["O", 0.8656, 0.2043, 0.6103], ["O", 0.2209, 0.0652, 0.8356], ["O", 0.7264, 0.4602, 0.8295], ["O", 0.2365, 0.3354, 0.5275], ["O", 0.5219, 0.1309, 0.6067], ["O", 0.6396, 0.9093, 0.6861], ["O", 0.1161, 0.331, 0.7819], ["Zr", 0.1316, 0.6584, 0.7178], ["Zr", 0.3254, 0.5769, 0.6229], ["Zr", 0.1604, 0.0776, 0.9055], ["O", 0.2618, 0.9256, 0.6816], ["Zr", 0.0464, 0.3273, 0.9121], ["O", 0.1593, 0.4028, 0.8585], ["O", 0.7353, 0.4555, 0.931], ["O", 0.6336, 0.6965, 0.9707], ["Zr", 0.2052, 0.3408, 0.7239], ["O", 0.3386, 0.1018, 0.5433], ["O", 0.9381, 0.624, 0.8431], ["O", 0.383, 0.2301, 0.8278]]}, "definitions": "The barrier for holes is the channel's valence edge less the insulator's, and that for electrons is the insulator's conduction edge less the channel's. By our own rule, the glass's valence edge passes over one filled level for every 20 anions, which in oxides usually puts it 0.2 to 0.7 eV under the highest, and with nitrogen can put it further. Its conduction edge passes over up to as many empty levels that are spread over fewer than ten atoms.", "run_times": ["r²SCAN and HSE06 on the channel's crystal in our DFT code (8 atoms): 279 s on 16 vCPUs (AMD EPYC).", "melt, quench and vibrations of the glass with PET-MAD, 6 runs (99 atoms): 888 to 1,535 s each on 4 vCPUs (AMD EPYC, Intel Xeon).", "r²SCAN relaxation of the glass in our DFT code, 6 runs (99 atoms): 70 to 394 s each on 16 vCPUs (AMD EPYC, Intel Xeon).", "levels of the glass in our DFT code, once with HSE06 and twice with dielectric-dependent PBE0, 6 runs (99 atoms): 195 to 486 s each on 16 vCPUs (AMD EPYC, Intel Xeon).", "melt and quench of the insulator on the channel with PET-MAD, 10 runs (238 atoms): 619 to 1,355 s each on 16 vCPUs (AMD EPYC, Intel Xeon).", "r²SCAN relaxation of the stack in our DFT code, 10 runs (238 atoms): 275 to 543 s each on 16 vCPUs (AMD EPYC, Intel Xeon)."]}